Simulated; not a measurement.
{"formula": "Ca2MnGaO5", "space_group": "Ima2", "property": "surface energy and work function", "of": {"face": "(1 1 0)", "terminations": ["half a plane of Mn, with CaO at 0.40 Å beneath it as cut", "half a plane of Mn, with CaO at 0.40 Å beneath it as cut"]}, "method": {"name": "r²SCAN on a slab", "program": "dft", "known_error": "In our r²SCAN tests on four faces of Fe and Ni, work functions were 0.25 to 1.0 eV too low, and Fe's mean surface energy matched measurement; other magnets' are untested."}, "notes": ["The slab was started in the crystal's magnetic order, and no other was tried at the face.", "The surface stress is rough: in our test on one face of a metal, it went from 0.8 to 1.9 N/m with the mesh and the thickness.", "The moments are sizes, for each element's outermost atoms, however deep those lie. Each is within a sphere whose radius is about 0.4 of its atom's shortest bond, so a change in that bond at the face changes the value by that alone.", "The cut leaves half of one plane on each side, and a face that ends in a whole plane can have very different values.", "The cut breaks 18.9 Ca–O (2.30 to 2.58 Å) and 7.1 Mn–O (1.92 to 2.18 Å) bonds per nm², for the two new faces together.", "The slab's two sides end in the same planes, but their atoms may lie differently, so its energy and stress are their means, and any pair of numbers has one for each.", "The slab's atoms weren't shaken in DFT, so any distortion that orders the orbitals at the face may have been missed. In our tests with a U on six faces whose ions have a choice of orbitals, shaking lowered two surface energies, by 12 and 23%.", "The slab is bare and stoichiometric. A learned potential (PET-OMat) chose its cut and starting positions, from which r²SCAN relaxed it, with its middle held. A reconstruction may have been missed, and no other thickness was tried.", "The remaining notes are on the crystal's structure and ground state.", "Without a U, r²SCAN can turn an insulating oxide or halide with moments into a metal.", "r²SCAN can give a metal moments that are too large, or that the real one lacks, and can choose the wrong order."], "caution": "Some of these results are doubtful; see the notes after them.", "structure": {"cell": {"a": 14.921, "b": 5.546, "c": 5.308}, "sites": [["Ca", "8c", 0.1087, 0.0273, 0], ["Mn", "4a", 0, 0, 0.4887], ["Ga", "4b", 0.25, 0.5681, 0.0325], ["O", "4b", 0.25, 0.6219, 0.3859], ["O", "8c", 0.0129, 0.746, 0.2401], ["O", "8c", 0.1432, 0.0703, 0.4537]], "relaxed_in": "r²SCAN", "starting_structure": "a calculated one from the Materials Project", "slab": {"atoms": 72, "thickness_A": 10.4, "surface_cell": {"a": 8.39, "b": 10.62, "gamma": 108.4}}}, "values": {"mean_surface_energy_J_per_m2": 1.27, "work_function_eV": [2.95, 2.99], "mean_tensile_surface_stress_averaged_over_directions_N_per_m": 1.0, "outer_atoms_move_out_from_slab_middle_A": [{"Mn": -0.32}, {"Mn": -0.32}], "moment_within_spheres_of_topmost_atoms_μB": [{"Mn": 3.48}, {"Mn": 3.48}], "their_moment_within_spheres_in_the_crystal_μB": [{"Mn": 3.29}, {"Mn": 3.29}]}, "ground_state": {"method": "r²SCAN", "program": "dft", "energy_above_hull_meV_per_atom": 0, "magnetic_order": "ferromagnetic", "kind_of_order_is_decided_in_this_method": false}, "notes_on_the_results": {"notes": ["In r²SCAN+U (U = 1.7 eV on Mn) the crystal is a metal. Here it's relaxed and cut without the U, which our slabs keep only for closed shells, or for magnets with a clear gap. The slab's d or f electrons may still have settled in other orbitals than the crystal's, which isn't checked directly.", "Another cut of this face gives 1.48 J/m², as the mean of its two sides.", "Another cut of this face gives 1.47 J/m².", "The remaining notes are on the crystal's structure and ground state.", "The magnetic order is undecided, since the lowest states are too close to rank with confidence."]}, "run_times": {"this_property": ["The learned potential PET-OMat, first guess at the structure, which DFT may not use (18 atoms): 19 s on 4 vCPUs (AMD EPYC).", "The learned potential PET-OMat, screening and relaxations of candidate slabs, 3 runs (at most 96 atoms): from 2.7 min (1 face) to 5.2 min (12 faces) on 16 vCPUs (AMD EPYC), summing to 11 min.", "r²SCAN relaxation in a fixed cell, 6 runs (spin-polarised, cell with vacuum): from 2.6 min (36 atoms, 49 k-points, 7 steps) to 5.6 min (72 atoms, 20 k-points, 6 steps) on 16 vCPUs (AMD EPYC), summing to 22 min.", "r²SCAN single point, 11 runs (spin-polarised): from 1.8 min (18 atoms, 1,056 k-points) to 6.1 min (72 atoms, 42 k-points, cell with vacuum) on 16 vCPUs (AMD EPYC), summing to 41 min.", "r²SCAN single point with band energies (72 atoms, 44 k-points, bands at 18 k-points, spin-polarised, cell with vacuum): 6.8 min on 16 vCPUs (AMD EPYC).", "Together these used 22 vCPU-hours.", "These runs were for 6 cuts of its faces together."]}}